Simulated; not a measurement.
{"formula": "Sr6MgPd", "space_group": "Amm2", "property": "relaxed structure and formation energy", "method": {"name": "r²SCAN", "program": "dft", "known_error": "On alloys and other crystals with few anions or none in our tests, it missed measured formation enthalpies by 0.05 eV per atom and volumes by 1.5% on average. Its competing phases and elements may have used any of our builds. Put on one zero, their energies agreed within 0.13 meV per atom in nine of ten, but about one magnetic run in fifty ended in another state."}, "notes": ["A learned potential took the relaxation's first steps, and DFT finished it. No distortion of lower symmetry was looked for, except any that an order of spins or orbitals brings, so the crystal may be unstable against one.", "The hull is built from a list of measured and predicted phases of these elements, in the same method. Most of those were relaxed by a learned potential and then loosely by DFT, which in a few left the potential's cell as it was.", "In our tests the cohesive energies of 22 transition metals missed by 0.4 eV per atom on average, and a compound carries its elements' errors in proportion.", "The states at the Fermi level are averaged over about 0.1 eV.", "A label such as Sr1 counts that element's sites, in the structure's order.", "The formation energy is relative to fcc Sr (ferromagnetic in r²SCAN, unlike the real metal; the moments lower that metal by about 8 meV per Sr atom), hcp Mg and fcc Pd (ferromagnetic in r²SCAN, unlike the real metal; the moments lower that metal by about 10 meV per Pd atom).", "Our list of phases has no other structure of this formula, so none was compared."], "caution": "Some of these results are doubtful; see the notes after them.", "structure": {"cell": {"a": 4.366, "b": 12.088, "c": 13.744}, "sites": [["Sr", "2a", 0, 0, 0], ["Sr", "2b", 0.5, 0, 0.2578], ["Sr", "4d", 0, 0.164, 0.7223], ["Sr", "4e", 0.5, 0.2213, 0.4802], ["Mg", "2a", 0, 0, 0.4956], ["Pd", "2b", 0.5, 0, 0.6065]], "relaxed_in": "r²SCAN", "before_relaxation": {"source": "a calculated one from the Alexandria database", "space_group": "Amm2", "cell": {"a": 4.392, "b": 12.01, "c": 13.538}, "sites": [["Sr", "2a", 0, 0, 0], ["Sr", "2b", 0.5, 0, 0.2581], ["Sr", "4d", 0, 0.1665, 0.7256], ["Sr", "4e", 0.5, 0.2216, 0.4834], ["Mg", "2a", 0, 0, 0.4967], ["Pd", "2b", 0.5, 0, 0.6131]]}}, "values": {"formation_energy_eV_per_atom": -0.138, "energy_above_hull_meV_per_atom": 72, "cohesive_energy_eV_per_atom": 2.21, "band_gap_eV": 0.0, "states_at_fermi_level_per_eV_per_atom": 0.72, "unenhanced_sommerfeld_coefficient_mJ_per_K2_per_mol_of_atoms": 1.7, "density_g_per_cm3": 3.01, "volume_Å3_per_atom": 45.33, "magnetic_order": "ferromagnetic", "kind_of_order_is_decided_in_this_method": false, "net_moment_μB_per_formula_unit": 0.11, "dimensions_of_bonding": 3, "is_polar": true, "nearest_neighbours_Å": {"Mg–Pd": 2.66, "Sr–Pd": 3.19, "Sr–Mg": 3.46, "Sr–Sr": 3.97}, "neighbours": {"Sr1": "10 Sr at 4.02 to 4.37 Å", "Sr2": "2 Mg at 3.93 Å and 10 Sr at 4.06 to 4.64 Å", "Sr3": "2 Pd at 3.35 Å (81° apart), 1 Mg at 3.69 Å and 10 Sr at 3.97 to 4.64 Å", "Sr4": "1 Pd at 3.19 Å, 2 Mg at 3.46 Å and 5 Sr (2 at 4.02, 2 at 4.04 and 1 at 4.06 Å)", "Mg": "2 Pd at 2.66 Å (110° apart) and 8 Sr (4 at 3.46, 2 at 3.69 and 2 at 3.93 Å)", "Pd": "2 Mg at 2.66 Å (110° apart) and 6 Sr (2 at 3.19 and 4 at 3.35 Å)"}, "lowest_mixture_of_other_formulas": [{"formula": "Sr6Pd", "space_group": "Pnma", "share_of_atoms": 0.802, "formation_energy_eV_per_atom": -0.217, "structure_is_from": "Alexandria"}, {"formula": "SrMg2", "space_group": "P6_3/mmc", "share_of_atoms": 0.156, "formation_energy_eV_per_atom": -0.111, "structure_is_from": "the Materials Project"}, {"formula": "SrMg2Pd", "space_group": "Cmcm", "share_of_atoms": 0.042, "formation_energy_eV_per_atom": -0.445, "structure_is_from": "the Materials Project"}], "energy_above_that_mixture_meV_per_atom": 72}, "notes_on_the_results": {"notes": ["The magnetic order is undecided, since no order with opposed spins was tried. DFT often gives a metal weak moments that the real one lacks, so this one's may not be real."]}, "run_times": {"relaxation_and_ground_state": ["The learned potential PET-MAD, first guess at the structure, which DFT may not use (8 atoms): 10 s on 4 vCPUs (AMD EPYC).", "r²SCAN single point, 5 runs (8 atoms): from 16 s (90 k-points, light settings) to 90 s (90 k-points, spin-polarised, light settings) on 4 vCPUs (AMD EPYC), summing to 5.8 min.", "r²SCAN relaxation, 3 runs (8 atoms): from 36 s (256 k-points, 5 steps) to 2.4 min (256 k-points, spin-polarised, 4 steps) on 16 vCPUs (AMD EPYC), summing to 4.9 min.", "r²SCAN single point with band energies (8 atoms, 256 k-points, bands at 113 k-points, spin-polarised): 82 s on 16 vCPUs (AMD EPYC).", "Together these used 2.1 vCPU-hours."]}}